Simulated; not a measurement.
{"series": "Core levels after adsorption of Si(OEt)4 on bare silicides and aluminides", "what_changes": "the compound", "about": "These values are gathered from the members' own records, and the series may have further members that aren't given here. A pair of members is compared in the methods that have both. The methods disagree on it if two put it in opposite orders, each by more than any stated margin, and it's otherwise too close to tell if one is within that margin. Signs are counted likewise. A percentage is null where the mean size is within the margin. Agreement between methods doesn't show that they're right.", "quantities": [{"quantity": "Si 2p3/2 binding energy from the Fermi level, in eV", "methods_and_checks": ["Plane-wave PAW DFT in VASP 6.6.1, as the difference of total energies with and without a core hole, corrected on a surface for the hole's periodic images. Each functional takes the same structure, which r²SCAN+rVV10 in our DFT code relaxed, mostly from a learned potential's proposal. Each element's binding energies are tied to one measured line, so the functionals' agreement on their size shows little, and it's their changes between members that test them. The runs have a frozen core, and on our test molecules r²SCAN's 2p shifts of Al, Si, P and S were on average 6 to 7% larger than all-electron PySCF's, by up to 0.6 eV, and some metals' were off by as large a share or more. A small shift whose initial- and final-state parts nearly cancel can be off by a larger one. A member with unlike atoms of an element gives the sort that its note names. Unless the quantity names an element, that atom can be of another element from one member to the next, as the one that binds comes first. Outside metals each face has its own zero, its vacuum level, so a change of binding energy between faces includes that of their potentials, and spectra wouldn't show it as it stands. Members can differ in their site and coverage, and their own records have the known errors."], "members": [{"member": "bare C54-TiSi₂(001)", "note": "2p3/2 of Si in Si(OEt)4, bonded to 4 O, and to Si of the surface; its sort is unchecked against measurements", "r²SCAN": 101.64, "RPBE": 101.56, "PBEsol": 101.53}, {"member": "bare CoSi₂(111), ending in a Si–Co–Si trilayer", "note": "2p3/2 of Si in Si(OEt)4, bonded to 4 O, and to Co of the surface; its sort is unchecked against measurements", "r²SCAN": 102.34, "RPBE": 102.24, "PBEsol": 102.21}, {"member": "bare NiSi(010), in the setting Pnma, whose b is the shortest axis", "note": "2p3/2 of Si in Si(OEt)4, bonded to 4 O; its sort is unchecked against measurements", "r²SCAN": 103.9, "RPBE": 103.71, "PBEsol": 103.61}, {"member": "bare NiAl(110)", "note": "2p3/2 of Si in Si(OEt)4, bonded to 4 O, and to Ni of the surface; its own record has a doubt; its sort is unchecked against measurements", "r²SCAN": 101.7, "RPBE": 101.65, "PBEsol": 101.64}, {"member": "bare RuAl(110)", "note": "2p3/2 of Si in Si(OEt)4, bonded to 4 O, and to Ru of the surface; its sort is unchecked against measurements", "r²SCAN": 101.27, "RPBE": 101.23, "PBEsol": 101.21}], "agreement": {"margin": 0.1, "all methods": {"on_each_member's_sign": {"agree": 5, "disagree": 0}, "on_each_pair's_order": {"agree": 9, "disagree": 0, "too_close_to_tell": 1}}, "RPBE against r²SCAN": {"on_each_member's_sign": {"agree": 5, "disagree": 0}, "on_each_pair's_order": {"agree": 9, "disagree": 0, "too_close_to_tell": 1}, "mean_difference": -0.092, "mean_absolute_difference_as_percent_of_the_mean_size": 0.1, "mean_absolute_difference_in_changes_between_members_as_percent_of_their_mean_size": 5.9}, "PBEsol against r²SCAN": {"on_each_member's_sign": {"agree": 5, "disagree": 0}, "on_each_pair's_order": {"agree": 9, "disagree": 0, "too_close_to_tell": 1}, "mean_difference": -0.13, "mean_absolute_difference_as_percent_of_the_mean_size": 0.1, "mean_absolute_difference_in_changes_between_members_as_percent_of_their_mean_size": 8.9}}}, {"quantity": "shift from free Si(OEt)4's Si bonded to 4 O, in eV", "methods_and_checks": ["Plane-wave PAW DFT in VASP 6.6.1, as the difference of total energies with and without a core hole, corrected on a surface for the hole's periodic images. Each functional takes the same structure, which r²SCAN+rVV10 in our DFT code relaxed, mostly from a learned potential's proposal. Each element's binding energies are tied to one measured line, so the functionals' agreement on their size shows little, and it's their changes between members that test them. The runs have a frozen core, and on our test molecules r²SCAN's 2p shifts of Al, Si, P and S were on average 6 to 7% larger than all-electron PySCF's, by up to 0.6 eV, and some metals' were off by as large a share or more. A small shift whose initial- and final-state parts nearly cancel can be off by a larger one. A member with unlike atoms of an element gives the sort that its note names. Unless the quantity names an element, that atom can be of another element from one member to the next, as the one that binds comes first. Outside metals each face has its own zero, its vacuum level, so a change of binding energy between faces includes that of their potentials, and spectra wouldn't show it as it stands. Members can differ in their site and coverage, and their own records have the known errors."], "members": [{"member": "bare C54-TiSi₂(001)", "note": "2p3/2 of Si in Si(OEt)4, bonded to 4 O, and to Si of the surface; counted from free Si(OEt)4's Si bonded to 4 O; its sort is unchecked against measurements", "r²SCAN": -2.1, "RPBE": -2.09, "PBEsol": -1.98}, {"member": "bare CoSi₂(111), ending in a Si–Co–Si trilayer", "note": "2p3/2 of Si in Si(OEt)4, bonded to 4 O, and to Co of the surface; counted from free Si(OEt)4's Si bonded to 4 O; its sort is unchecked against measurements", "r²SCAN": 0.13, "RPBE": -0.01, "PBEsol": 0.06}, {"member": "bare NiSi(010), in the setting Pnma, whose b is the shortest axis", "note": "2p3/2 of Si in Si(OEt)4, bonded to 4 O; counted from free Si(OEt)4's Si bonded to 4 O; its sort is unchecked against measurements", "r²SCAN": 1.12, "RPBE": 0.94, "PBEsol": 0.99}, {"member": "bare NiAl(110)", "note": "2p3/2 of Si in Si(OEt)4, bonded to 4 O, and to Ni of the surface; counted from free Si(OEt)4's Si bonded to 4 O; its own record has a doubt; its sort is unchecked against measurements", "r²SCAN": -0.98, "RPBE": -1.04, "PBEsol": -0.91}, {"member": "bare RuAl(110)", "note": "2p3/2 of Si in Si(OEt)4, bonded to 4 O, and to Ru of the surface; counted from free Si(OEt)4's Si bonded to 4 O; its sort is unchecked against measurements", "r²SCAN": -1.48, "RPBE": -1.49, "PBEsol": -1.35}], "agreement": {"margin": 0.1, "all methods": {"on_each_member's_sign": {"agree": 4, "disagree": 0, "too_close_to_tell": 1}, "on_each_pair's_order": {"agree": 10, "disagree": 0}}, "RPBE against r²SCAN": {"on_each_member's_sign": {"agree": 4, "disagree": 0, "too_close_to_tell": 1}, "on_each_pair's_order": {"agree": 10, "disagree": 0}, "mean_difference": -0.076, "mean_absolute_difference_as_percent_of_the_mean_size": 6.9, "mean_absolute_difference_in_changes_between_members_as_percent_of_their_mean_size": 6.3}, "PBEsol against r²SCAN": {"on_each_member's_sign": {"agree": 4, "disagree": 0, "too_close_to_tell": 1}, "on_each_pair's_order": {"agree": 10, "disagree": 0}, "mean_difference": 0.024, "mean_absolute_difference_as_percent_of_the_mean_size": 9.0, "mean_absolute_difference_in_changes_between_members_as_percent_of_their_mean_size": 8.8}}}, {"quantity": "O 1s binding energy from the Fermi level, in eV", "methods_and_checks": ["Plane-wave PAW DFT in VASP 6.6.1, as the difference of total energies with and without a core hole, corrected on a surface for the hole's periodic images. Each functional takes the same structure, which r²SCAN+rVV10 in our DFT code relaxed, mostly from a learned potential's proposal. Each element's binding energies are tied to one measured line, so the functionals' agreement on their size shows little, and it's their changes between members that test them. The runs have a frozen core, and on our test molecules r²SCAN's 2p shifts of Al, Si, P and S were on average 6 to 7% larger than all-electron PySCF's, by up to 0.6 eV, and some metals' were off by as large a share or more. A small shift whose initial- and final-state parts nearly cancel can be off by a larger one. A member with unlike atoms of an element gives the sort that its note names. Unless the quantity names an element, that atom can be of another element from one member to the next, as the one that binds comes first. Outside metals each face has its own zero, its vacuum level, so a change of binding energy between faces includes that of their potentials, and spectra wouldn't show it as it stands. Members can differ in their site and coverage, and their own records have the known errors."], "members": [{"member": "bare C54-TiSi₂(001)", "note": "1s of O in Si(OEt)4, bonded to C and Si, and to Ti of the surface; its sort is unchecked against measurements", "r²SCAN": 531.74, "RPBE": 531.68, "PBEsol": 531.85}, {"member": "bare CoSi₂(111), ending in a Si–Co–Si trilayer", "note": "1s of O in Si(OEt)4, bonded to C and Si, and to Si of the surface; its sort is unchecked against measurements", "r²SCAN": 532.67, "RPBE": 532.61, "PBEsol": 532.76}, {"member": "bare NiSi(010), in the setting Pnma, whose b is the shortest axis", "note": "1s of O in Si(OEt)4, bonded to C and Si, and to Si of the surface; its sort is unchecked against measurements", "r²SCAN": 534.02, "RPBE": 533.89, "PBEsol": 534.0}, {"member": "bare NiAl(110)", "note": "1s of O in Si(OEt)4, bonded to C and Si, and to Al of the surface; the mean of 2 at 531.70 and 1 at 532.53 in r²SCAN; its own record has a doubt; its sort is unchecked against measurements", "r²SCAN": 531.98, "RPBE": 531.94, "PBEsol": 532.1}, {"member": "bare RuAl(110)", "note": "1s of O in Si(OEt)4, bonded to C and Si, and to Al of the surface; its sort is unchecked against measurements", "r²SCAN": 531.49, "RPBE": 531.47, "PBEsol": 531.62}], "agreement": {"margin": 0.1, "all methods": {"on_each_member's_sign": {"agree": 5, "disagree": 0}, "on_each_pair's_order": {"agree": 10, "disagree": 0}}, "RPBE against r²SCAN": {"on_each_member's_sign": {"agree": 5, "disagree": 0}, "on_each_pair's_order": {"agree": 10, "disagree": 0}, "mean_difference": -0.062, "mean_absolute_difference_as_percent_of_the_mean_size": 0.0, "mean_absolute_difference_in_changes_between_members_as_percent_of_their_mean_size": 4.0}, "PBEsol against r²SCAN": {"on_each_member's_sign": {"agree": 5, "disagree": 0}, "on_each_pair's_order": {"agree": 10, "disagree": 0}, "mean_difference": 0.086, "mean_absolute_difference_as_percent_of_the_mean_size": 0.0, "mean_absolute_difference_in_changes_between_members_as_percent_of_their_mean_size": 5.5}}}, {"quantity": "shift from free Si(OEt)4's O bonded to C and Si, in eV", "methods_and_checks": ["Plane-wave PAW DFT in VASP 6.6.1, as the difference of total energies with and without a core hole, corrected on a surface for the hole's periodic images. Each functional takes the same structure, which r²SCAN+rVV10 in our DFT code relaxed, mostly from a learned potential's proposal. Each element's binding energies are tied to one measured line, so the functionals' agreement on their size shows little, and it's their changes between members that test them. The runs have a frozen core, and on our test molecules r²SCAN's 2p shifts of Al, Si, P and S were on average 6 to 7% larger than all-electron PySCF's, by up to 0.6 eV, and some metals' were off by as large a share or more. A small shift whose initial- and final-state parts nearly cancel can be off by a larger one. A member with unlike atoms of an element gives the sort that its note names. Unless the quantity names an element, that atom can be of another element from one member to the next, as the one that binds comes first. Outside metals each face has its own zero, its vacuum level, so a change of binding energy between faces includes that of their potentials, and spectra wouldn't show it as it stands. Members can differ in their site and coverage, and their own records have the known errors."], "members": [{"member": "bare C54-TiSi₂(001)", "note": "1s of O in Si(OEt)4, bonded to C and Si, and to Ti of the surface; counted from free Si(OEt)4's O bonded to C and Si; its sort is unchecked against measurements", "r²SCAN": -2.06, "RPBE": -2.1, "PBEsol": -1.97}, {"member": "bare CoSi₂(111), ending in a Si–Co–Si trilayer", "note": "1s of O in Si(OEt)4, bonded to C and Si, and to Si of the surface; counted from free Si(OEt)4's O bonded to C and Si; its sort is unchecked against measurements", "r²SCAN": 0.4, "RPBE": 0.23, "PBEsol": 0.3}, {"member": "bare NiSi(010), in the setting Pnma, whose b is the shortest axis", "note": "1s of O in Si(OEt)4, bonded to C and Si, and to Si of the surface; counted from free Si(OEt)4's O bonded to C and Si; its sort is unchecked against measurements", "r²SCAN": 1.18, "RPBE": 1.0, "PBEsol": 1.07}, {"member": "bare NiAl(110)", "note": "1s of O in Si(OEt)4, bonded to C and Si, and to Al of the surface; the mean of 2 at -1.03 and 1 at -0.20 in r²SCAN; counted from free Si(OEt)4's O bonded to C and Si; its own record has a doubt; its sort is unchecked against measurements", "r²SCAN": -0.75, "RPBE": -0.87, "PBEsol": -0.76}, {"member": "bare RuAl(110)", "note": "1s of O in Si(OEt)4, bonded to C and Si, and to Al of the surface; counted from free Si(OEt)4's O bonded to C and Si; its sort is unchecked against measurements", "r²SCAN": -1.32, "RPBE": -1.38, "PBEsol": -1.25}], "agreement": {"margin": 0.1, "all methods": {"on_each_member's_sign": {"agree": 5, "disagree": 0}, "on_each_pair's_order": {"agree": 10, "disagree": 0}}, "RPBE against r²SCAN": {"on_each_member's_sign": {"agree": 5, "disagree": 0}, "on_each_pair's_order": {"agree": 10, "disagree": 0}, "mean_difference": -0.114, "mean_absolute_difference_as_percent_of_the_mean_size": 10.0, "mean_absolute_difference_in_changes_between_members_as_percent_of_their_mean_size": 4.8}, "PBEsol against r²SCAN": {"on_each_member's_sign": {"agree": 5, "disagree": 0}, "on_each_pair's_order": {"agree": 10, "disagree": 0}, "mean_difference": -0.012, "mean_absolute_difference_as_percent_of_the_mean_size": 6.7, "mean_absolute_difference_in_changes_between_members_as_percent_of_their_mean_size": 7.0}}}, {"quantity": "C 1s binding energy from the Fermi level, in eV", "methods_and_checks": ["Plane-wave PAW DFT in VASP 6.6.1, as the difference of total energies with and without a core hole, corrected on a surface for the hole's periodic images. Each functional takes the same structure, which r²SCAN+rVV10 in our DFT code relaxed, mostly from a learned potential's proposal. Each element's binding energies are tied to one measured line, so the functionals' agreement on their size shows little, and it's their changes between members that test them. The runs have a frozen core, and on our test molecules r²SCAN's 2p shifts of Al, Si, P and S were on average 6 to 7% larger than all-electron PySCF's, by up to 0.6 eV, and some metals' were off by as large a share or more. A small shift whose initial- and final-state parts nearly cancel can be off by a larger one. A member with unlike atoms of an element gives the sort that its note names. Unless the quantity names an element, that atom can be of another element from one member to the next, as the one that binds comes first. Outside metals each face has its own zero, its vacuum level, so a change of binding energy between faces includes that of their potentials, and spectra wouldn't show it as it stands. Members can differ in their site and coverage, and their own records have the known errors."], "members": [{"member": "bare C54-TiSi₂(001)", "note": "1s of C in Si(OEt)4, bonded to 2 H, O and C; its sort is unchecked against measurements", "r²SCAN": 286.64, "RPBE": 286.58, "PBEsol": 286.55}, {"member": "bare CoSi₂(111), ending in a Si–Co–Si trilayer", "note": "1s of C in Si(OEt)4, bonded to 2 H, O and C; its sort is unchecked against measurements", "r²SCAN": 286.41, "RPBE": 286.34, "PBEsol": 286.36}, {"member": "bare NiSi(010), in the setting Pnma, whose b is the shortest axis", "note": "1s of C in Si(OEt)4, bonded to 2 H, O and C; its sort is unchecked against measurements", "r²SCAN": 287.35, "RPBE": 287.26, "PBEsol": 287.22}, {"member": "bare NiAl(110)", "note": "1s of C in Si(OEt)4, bonded to 2 H, O and C; its own record has a doubt; its sort is unchecked against measurements. With a hole in every cell the work function is under 2 eV, so the species probably draws too many electrons.", "r²SCAN": 286.79, "RPBE": 286.75, "PBEsol": 286.74}, {"member": "bare RuAl(110)", "note": "1s of C in Si(OEt)4, bonded to 2 H, O and C; its sort is unchecked against measurements", "r²SCAN": 286.16, "RPBE": 286.08, "PBEsol": 286.07}], "agreement": {"margin": 0.1, "all methods": {"on_each_member's_sign": {"agree": 5, "disagree": 0}, "on_each_pair's_order": {"agree": 10, "disagree": 0}}, "RPBE against r²SCAN": {"on_each_member's_sign": {"agree": 5, "disagree": 0}, "on_each_pair's_order": {"agree": 10, "disagree": 0}, "mean_difference": -0.068, "mean_absolute_difference_as_percent_of_the_mean_size": 0.0, "mean_absolute_difference_in_changes_between_members_as_percent_of_their_mean_size": 4.3}, "PBEsol against r²SCAN": {"on_each_member's_sign": {"agree": 5, "disagree": 0}, "on_each_pair's_order": {"agree": 10, "disagree": 0}, "mean_difference": -0.082, "mean_absolute_difference_as_percent_of_the_mean_size": 0.0, "mean_absolute_difference_in_changes_between_members_as_percent_of_their_mean_size": 7.2}}}, {"quantity": "shift from free Si(OEt)4's C bonded to 2 H, O and C, in eV", "methods_and_checks": ["Plane-wave PAW DFT in VASP 6.6.1, as the difference of total energies with and without a core hole, corrected on a surface for the hole's periodic images. Each functional takes the same structure, which r²SCAN+rVV10 in our DFT code relaxed, mostly from a learned potential's proposal. Each element's binding energies are tied to one measured line, so the functionals' agreement on their size shows little, and it's their changes between members that test them. The runs have a frozen core, and on our test molecules r²SCAN's 2p shifts of Al, Si, P and S were on average 6 to 7% larger than all-electron PySCF's, by up to 0.6 eV, and some metals' were off by as large a share or more. A small shift whose initial- and final-state parts nearly cancel can be off by a larger one. A member with unlike atoms of an element gives the sort that its note names. Unless the quantity names an element, that atom can be of another element from one member to the next, as the one that binds comes first. Outside metals each face has its own zero, its vacuum level, so a change of binding energy between faces includes that of their potentials, and spectra wouldn't show it as it stands. Members can differ in their site and coverage, and their own records have the known errors."], "members": [{"member": "bare C54-TiSi₂(001)", "note": "1s of C in Si(OEt)4, bonded to 2 H, O and C; counted from free Si(OEt)4's C bonded to 2 H, O and C; its sort is unchecked against measurements", "r²SCAN": -1.6, "RPBE": -1.64, "PBEsol": -1.6}, {"member": "bare CoSi₂(111), ending in a Si–Co–Si trilayer", "note": "1s of C in Si(OEt)4, bonded to 2 H, O and C; counted from free Si(OEt)4's C bonded to 2 H, O and C; its sort is unchecked against measurements", "r²SCAN": -0.3, "RPBE": -0.48, "PBEsol": -0.43}, {"member": "bare NiSi(010), in the setting Pnma, whose b is the shortest axis", "note": "1s of C in Si(OEt)4, bonded to 2 H, O and C; counted from free Si(OEt)4's C bonded to 2 H, O and C; its sort is unchecked against measurements", "r²SCAN": 0.08, "RPBE": -0.08, "PBEsol": -0.04}, {"member": "bare NiAl(110)", "note": "1s of C in Si(OEt)4, bonded to 2 H, O and C; counted from free Si(OEt)4's C bonded to 2 H, O and C; its own record has a doubt; its sort is unchecked against measurements. With a hole in every cell the work function is under 2 eV, so the species probably draws too many electrons.", "r²SCAN": -0.38, "RPBE": -0.51, "PBEsol": -0.44}, {"member": "bare RuAl(110)", "note": "1s of C in Si(OEt)4, bonded to 2 H, O and C; counted from free Si(OEt)4's C bonded to 2 H, O and C; its sort is unchecked against measurements", "r²SCAN": -1.09, "RPBE": -1.21, "PBEsol": -1.12}], "agreement": {"margin": 0.1, "all methods": {"on_each_member's_sign": {"agree": 4, "disagree": 0, "too_close_to_tell": 1}, "on_each_pair's_order": {"agree": 9, "disagree": 0, "too_close_to_tell": 1}}, "RPBE against r²SCAN": {"on_each_member's_sign": {"agree": 4, "disagree": 0, "too_close_to_tell": 1}, "on_each_pair's_order": {"agree": 9, "disagree": 0, "too_close_to_tell": 1}, "mean_difference": -0.126, "mean_absolute_difference_as_percent_of_the_mean_size": 18.3, "mean_absolute_difference_in_changes_between_members_as_percent_of_their_mean_size": 7.7}, "PBEsol against r²SCAN": {"on_each_member's_sign": {"agree": 4, "disagree": 0, "too_close_to_tell": 1}, "on_each_pair's_order": {"agree": 9, "disagree": 0, "too_close_to_tell": 1}, "mean_difference": -0.068, "mean_absolute_difference_as_percent_of_the_mean_size": 9.9, "mean_absolute_difference_in_changes_between_members_as_percent_of_their_mean_size": 8.4}}}, {"quantity": "shift from free Si(OEt)4's C bonded to 3 H and C, in eV", "methods_and_checks": ["Plane-wave PAW DFT in VASP 6.6.1, as the difference of total energies with and without a core hole, corrected on a surface for the hole's periodic images. Each functional takes the same structure, which r²SCAN+rVV10 in our DFT code relaxed, mostly from a learned potential's proposal. Each element's binding energies are tied to one measured line, so the functionals' agreement on their size shows little, and it's their changes between members that test them. The runs have a frozen core, and on our test molecules r²SCAN's 2p shifts of Al, Si, P and S were on average 6 to 7% larger than all-electron PySCF's, by up to 0.6 eV, and some metals' were off by as large a share or more. A small shift whose initial- and final-state parts nearly cancel can be off by a larger one. A member with unlike atoms of an element gives the sort that its note names. Unless the quantity names an element, that atom can be of another element from one member to the next, as the one that binds comes first. Outside metals each face has its own zero, its vacuum level, so a change of binding energy between faces includes that of their potentials, and spectra wouldn't show it as it stands. Members can differ in their site and coverage, and their own records have the known errors."], "members": [{"member": "bare C54-TiSi₂(001)", "note": "1s of C in Si(OEt)4, bonded to 3 H and C; counted from free Si(OEt)4's C bonded to 3 H and C; its sort is unchecked against measurements", "r²SCAN": -1.46, "RPBE": -1.53, "PBEsol": -1.46}, {"member": "bare CoSi₂(111), ending in a Si–Co–Si trilayer", "note": "1s of C in Si(OEt)4, bonded to 3 H and C; counted from free Si(OEt)4's C bonded to 3 H and C; its own record has a doubt; its sort is unchecked against measurements. With a hole in every cell the work function is under 2 eV, so the species probably draws too many electrons.", "r²SCAN": -0.01, "RPBE": -0.16, "PBEsol": -0.13}, {"member": "bare NiSi(010), in the setting Pnma, whose b is the shortest axis", "note": "1s of C in Si(OEt)4, bonded to 3 H and C; counted from free Si(OEt)4's C bonded to 3 H and C; its sort is unchecked against measurements", "r²SCAN": -0.16, "RPBE": -0.28, "PBEsol": -0.24}, {"member": "bare NiAl(110)", "note": "1s of C in Si(OEt)4, bonded to 3 H and C; counted from free Si(OEt)4's C bonded to 3 H and C; its own record has a doubt; its sort is unchecked against measurements. With a hole in every cell the work function is under 2 eV, so the species probably draws too many electrons.", "r²SCAN": -0.56, "RPBE": -0.68, "PBEsol": -0.62}, {"member": "bare RuAl(110)", "note": "1s of C in Si(OEt)4, bonded to 3 H and C; the mean of 1 at -0.64 and 3 at -0.87 in r²SCAN; counted from free Si(OEt)4's C bonded to 3 H and C; its own record has a doubt; its sort is unchecked against measurements. With a hole in every cell the work function is under 2 eV, so the species probably draws too many electrons.", "r²SCAN": -0.81, "RPBE": -0.93, "PBEsol": -0.85}], "agreement": {"margin": 0.1, "all methods": {"on_each_member's_sign": {"agree": 4, "disagree": 0, "too_close_to_tell": 1}, "on_each_pair's_order": {"agree": 10, "disagree": 0}}, "RPBE against r²SCAN": {"on_each_member's_sign": {"agree": 4, "disagree": 0, "too_close_to_tell": 1}, "on_each_pair's_order": {"agree": 10, "disagree": 0}, "mean_difference": -0.116, "mean_absolute_difference_as_percent_of_the_mean_size": 19.3, "mean_absolute_difference_in_changes_between_members_as_percent_of_their_mean_size": 4.5}, "PBEsol against r²SCAN": {"on_each_member's_sign": {"agree": 4, "disagree": 0, "too_close_to_tell": 1}, "on_each_pair's_order": {"agree": 10, "disagree": 0}, "mean_difference": -0.06, "mean_absolute_difference_as_percent_of_the_mean_size": 10.0, "mean_absolute_difference_in_changes_between_members_as_percent_of_their_mean_size": 7.9}}}, {"quantity": "shift from the substrate's own line, of a surface atom that the species has changed, in eV", "methods_and_checks": ["Plane-wave PAW DFT in VASP 6.6.1, as the difference of total energies with and without a core hole, corrected on a surface for the hole's periodic images. Each functional takes the same structure, which r²SCAN+rVV10 in our DFT code relaxed, mostly from a learned potential's proposal. Each element's binding energies are tied to one measured line, so the functionals' agreement on their size shows little, and it's their changes between members that test them. The runs have a frozen core, and on our test molecules r²SCAN's 2p shifts of Al, Si, P and S were on average 6 to 7% larger than all-electron PySCF's, by up to 0.6 eV, and some metals' were off by as large a share or more. A small shift whose initial- and final-state parts nearly cancel can be off by a larger one. A member with unlike atoms of an element gives the sort that its note names. Unless the quantity names an element, that atom can be of another element from one member to the next, as the one that binds comes first. Outside metals each face has its own zero, its vacuum level, so a change of binding energy between faces includes that of their potentials, and spectra wouldn't show it as it stands. Members can differ in their site and coverage, and their own records have the known errors."], "members": [{"member": "bare C54-TiSi₂(001)", "note": "2p3/2 of surface Ti bonded to 8 Si, and to O of the species; its sort is unchecked against measurements", "r²SCAN": 0.85, "RPBE": 0.78, "PBEsol": 0.78}, {"member": "bare CoSi₂(111), ending in a Si–Co–Si trilayer", "note": "2p3/2 of surface Co bonded to 7 Si, and to Si of the species; its sort is unchecked against measurements", "r²SCAN": 0.33, "RPBE": 0.3, "PBEsol": 0.29}, {"member": "bare NiSi(010), in the setting Pnma, whose b is the shortest axis", "note": "2p3/2 of surface Ni bonded to 4 Si, and to O of the species; its sort is unchecked against measurements", "r²SCAN": -0.84, "RPBE": -0.83, "PBEsol": -0.82}, {"member": "bare NiAl(110)", "note": "2p3/2 of surface Ni bonded to 6 Al and 4 Ni, and to Si of the species; its own record has a doubt; its sort is unchecked against measurements", "r²SCAN": 0.45, "RPBE": 0.41, "PBEsol": 0.38}, {"member": "bare RuAl(110)", "note": "3d5/2 of surface Ru bonded to 6 Al and 4 Ru, and to O of the species; its sort is unchecked against measurements", "r²SCAN": 0.05, "RPBE": 0.04, "PBEsol": 0.06}], "agreement": {"margin": 0.1, "all methods": {"on_each_member's_sign": {"agree": 4, "disagree": 0, "too_close_to_tell": 1}, "on_each_pair's_order": {"agree": 9, "disagree": 0, "too_close_to_tell": 1}}, "RPBE against r²SCAN": {"on_each_member's_sign": {"agree": 4, "disagree": 0, "too_close_to_tell": 1}, "on_each_pair's_order": {"agree": 10, "disagree": 0}, "mean_difference": -0.028, "mean_absolute_difference_as_percent_of_the_mean_size": 6.3, "mean_absolute_difference_in_changes_between_members_as_percent_of_their_mean_size": 5.0}, "PBEsol against r²SCAN": {"on_each_member's_sign": {"agree": 4, "disagree": 0, "too_close_to_tell": 1}, "on_each_pair's_order": {"agree": 9, "disagree": 0, "too_close_to_tell": 1}, "mean_difference": -0.03, "mean_absolute_difference_as_percent_of_the_mean_size": 8.3, "mean_absolute_difference_in_changes_between_members_as_percent_of_their_mean_size": 6.9}}}]}